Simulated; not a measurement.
{"formula": "Sr6GaAl", "space_group": "I4/mmm", "property": "Bader charges", "method": {"name": "r²SCAN, with Bader's analysis of the density", "program": "our DFT code", "known_error": "In our tests on over 100 crystals, our DFT code's and VASP's mean charges of an element differed by 0.01 e in the median, and by about 0.3 e at most, in perchlorates, where our DFT code's match a calculation with all the electrons."}, "notes": ["Sites are numbered by element in the order of the structure's list, and are given only where an element's atoms differ by 0.05 e or more.", "A Bader charge is not an oxidation state: in a salt it's usually smaller, and in an alloy it also counts how the atoms share the space.", "Our own script averages the atoms' charges, and gives any maximum of the density on a bond between two like atoms of a non-metal or metalloid to those atoms.", "Electrons between the atoms, as in an electride, count as an atom's unless the density has a maximum there."], "structure": {"cell": {"a": 5.705, "c": 20.938}, "sites": [["Sr", "4e", 0, 0, 0.2509], ["Sr", "8g", 0, 0.5, 0.0891], ["Ga", "2a", 0, 0, 0], ["Al", "2b", 0, 0, 0.5]], "relaxed_in": "r²SCAN", "starting_structure": "a calculated one from the Alexandria database"}, "values": {"mean_charges_e": {"Sr": 0.66, "Ga": -1.93, "Al": -2.02}, "charges_of_unlike_sites_e": {"Sr1": -0.21, "Sr2": 1.09}, "mean_basin_volumes_Å3": {"Sr": 38.8, "Ga": 52.6, "Al": 55.5}}, "ground_state": {"method": "r²SCAN", "program": "our DFT code", "energy_above_hull_meV_per_atom": 64, "magnetic_order": "none"}, "run_times": {"this_property": ["Our DFT code, r²SCAN single point with Bader charges (8 atoms, 288 k-points): 35 s on 4 vCPUs (Intel Xeon)."]}}